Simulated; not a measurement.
{"formula": "Sr2InSn3", "space_group": "Cm", "property": "plasma frequency and Fermi velocity", "method": {"name": "r²SCAN", "program": "The DFT code and BoltzTraP2 26.3.1", "known_error": "In our tests on 28 metals, its plasma frequencies missed the measured ones by 13% in the median and were mostly too high, most of all in the magnets Fe and FeSn, at 1.7 and 2.6 times the measured."}, "notes": ["BoltzTraP2 interpolated the bands from 825 irreducible k-points. The sums over the Fermi surface are at 300 K, without spin–orbit coupling. The plasma frequency is Drude's, unscreened. All electrons are taken to have one mean free path λ, which isn't calculated. Correlations that make electrons heavier are left out."], "values": {"plasma_frequency_eV": 3.31, "rms_fermi_velocity_1e5_m_per_s": 5.37, "resistivity_times_mean_free_path_1e-16_ohm_m2": 26.3, "lowest_plasma_frequency_eV": 3.05, "highest_plasma_frequency_eV": 3.55, "resistivity_times_mean_free_path_along_best_axis_1e-16_ohm_m2": 23.9, "resistivity_times_mean_free_path_along_worst_axis_1e-16_ohm_m2": 30.4}, "structure": {"cell": {"a": 12.518, "b": 4.747, "c": 7.857, "beta": 127.21}, "sites": [["Sr", "2a", 0, 0, 0], ["Sr", "2a", 0.1291, 0, 0.6305], ["In", "2a", 0.4062, 0, 0.2237], ["Sn", "2a", 0.4087, 0, 0.6145], ["Sn", "2a", 0.7187, 0, 0.4065], ["Sn", "2a", 0.7271, 0, 0.027]], "relaxed_in": "r²SCAN", "starting_structure": "a calculated one from the Alexandria database"}, "ground_state": {"method": "r²SCAN", "program": "dft", "energy_above_hull_meV_per_atom": 79, "magnetic_order": "none"}, "notes_on_the_results": {"notes": ["The plasma frequency is 3.55 eV at 12° from [10−1], 3.32 along b and 3.05 at 19° from [101], with a root mean square of 3.31. On their own k-mesh, these sums have 0.45 states per eV and atom at the Fermi level.", "The resistivity times λ is 23.9 × 10⁻¹⁶ Ω m² at 8° from [10−1], 25.6 along b and 30.4 at 23° from [101], with a harmonic mean of 26.3."]}, "run_times": {"this_property": ["r²SCAN single point with band energies (6 atoms, 240 k-points, bands at 116 k-points): 32 s on 4 vCPUs (AMD EPYC).", "r²SCAN single point with band energies, 4 runs (6 atoms, 240 k-points): from 16 s (bands at 320 k-points) to 22 s (bands at 825 k-points) on 16 vCPUs (AMD EPYC), summing to 75 s.", "BoltzTraP2, band interpolation and Boltzmann transport, 3 runs (6 atoms): from 3 s (4 bands, 323 irreducible k-points) to 5 s (4 bands, 825 irreducible k-points) on 4 vCPUs (Intel Xeon), summing to 13 s.", "Together these used 23 vCPU-minutes."]}}